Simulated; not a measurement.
{"formula": "EuPd2", "space_group": "Fd-3m", "property": "magnetic moments under pressure", "method": {"name": "r²SCAN, from cells of slightly less and more volume with the shape and atoms relaxed, at 0 K", "program": "dft", "known_error": "In our tests of r²SCAN on three strongly magnetic metals, the net moment's fall with pressure was within 12% of the measured one in two of them, but three times too small in YFe₂, and in 29 crystals whose d ln m/d ln V was 1 or more, another meta-GGA found no magnetic order in half, and typically differed by a factor of two in the rest."}, "notes": ["The remaining notes are on the crystal's structure and ground state.", "r²SCAN puts Eu's filled 4f levels too high, which narrows the gap of a compound of divalent Eu or closes it, and its volume can be 5% too small.", "r²SCAN can choose the wrong magnetic order in a metal."], "structure": {"origin_choice": 2, "cell": {"a": 7.762}, "sites": [["Eu", "8a", 0.125, 0.125, 0.125], ["Pd", "16d", 0.5, 0.5, 0.5]], "relaxed_in": "r²SCAN", "starting_structure": "a calculated one from the Materials Project"}, "values": {"log_moment_slope_with_log_volume": -0.01, "hydrostatic_bulk_modulus_GPa": 103}, "ground_state": {"method": "r²SCAN", "program": "dft", "energy_above_hull_meV_per_atom": 0, "magnetic_order": "ferromagnetic"}, "notes_on_the_results": {"notes": ["With 2% less and more volume (steps of 0.02 in ln V), and the shape and atoms relaxed, in the same magnetic order, the pressure changes by +2.16 and −1.95 GPa, which is a bulk modulus of 103 GPa.", "The integral of the spin density's size, which is 2.44 μB per atom, changes by +0.03% when squeezed and by −0.03% when stretched, so d ln m/d ln V is −0.01. The net moment changes by +0.001 and −0.001 μB per formula unit."]}, "run_times": {"this_property": ["r²SCAN relaxation in a fixed cell, 3 runs (6 atoms, 9×9×9 k-mesh, spin-polarised, 1 step): 6 to 7 s each on 16 vCPUs (AMD EPYC), summing to 20 s."]}}